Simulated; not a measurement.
{"formula": "NaSeO2", "space_group": "P2/c", "property": "Bader charges", "method": {"name": "r²SCAN+rVV10, with Bader's analysis of the density", "program": "our DFT code", "known_error": "In our tests on over 100 crystals, our DFT code's and VASP's mean charges of an element differed by 0.01 e in the median, and by about 0.3 e at most, in perchlorates, where our DFT code's match a calculation with all the electrons."}, "notes": ["A Bader charge is not an oxidation state: in a salt it's usually smaller, and in an alloy it also counts how the atoms share the space.", "Our own script averages the atoms' charges, and gives any maximum of the density on a bond between two like atoms of a non-metal or metalloid to those atoms.", "The remaining notes are on the crystal's structure and ground state.", "The gap in r²SCAN+rVV10 is typically 20 to 30% too narrow, by our tests."], "values": {"mean_charges_e": {"Na": 0.89, "Se": 1.44, "O": -1.16}, "mean_basin_volumes_Å3": {"Na": 8.4, "Se": 18.9, "O": 16.8}}, "structure": {"cell": {"a": 6.47, "b": 6.564, "c": 6.695, "beta": 120.98}, "sites": [["Na", "4g", 0.2444, 0.1198, 0.0124], ["Se", "4g", 0.2875, 0.3701, 0.5537], ["O", "4g", 0.1643, 0.1902, 0.6391], ["O", "4g", 0.3765, 0.2429, 0.3928]], "relaxed_in": "r²SCAN+rVV10", "starting_structure": "a calculated one from the Alexandria database"}, "ground_state": {"method": "r²SCAN+rVV10", "program": "our DFT code", "energy_above_hull_meV_per_atom": 43, "magnetic_order": "none"}, "run_times": {"this_property": ["Our DFT code, r²SCAN+rVV10 single point with Bader charges (16 atoms, 180 k-points): 6 s on 16 vCPUs (AMD EPYC)."]}}